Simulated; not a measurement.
{"formula": "KCd4As3", "space_group": "R-3m", "property": "phonon spectrum", "method": {"name": "harmonic phonons by finite displacements in r²SCAN+rVV10", "program": "Our DFT code for the forces and phonopy 4.13 for the interpolation, with our own scripts for the force constants and sums", "known_error": "In our tests of r²SCAN, 11 of 136 crystals with a measured structure had an imaginary mode, and in 7 crystals whose lowest mode was at 20i to 73i cm⁻¹, VASP's lay within 9 cm⁻¹ of it."}, "notes": ["The electrons are smeared by 0.15 eV, which weakens any anomaly that comes from the Fermi surface.", "The zone's boundary is listed only where a wave doubles the cell.", "The k-points can move a metal's low modes far: in our tests a denser mesh raised one by half in one metal, and made a large imaginary one real in another.", "A negative frequency is an imaginary one.", "Wavevectors q are in the reciprocal axes of the conventional cell."], "caution": "Some of these results are doubtful; see the notes after them.", "structure": {"cell": {"a": 4.474, "c": 35.752}, "sites": [["K", "3a", 0, 0, 0], ["Cd", "6c", 0, 0, 0.1987], ["Cd", "6c", 0, 0, 0.4107], ["As", "3b", 0, 0, 0.5], ["As", "6c", 0, 0, 0.2728]], "relaxed_in": "r²SCAN+rVV10", "starting_structure": "a measured one from the Crystallography Open Database"}, "values": {"has_imaginary_modes": null, "highest_frequency_cm-1": 208, "optical_frequencies_at_gamma_cm-1": [35, 35, 43, 43, 60, 61, 85, 85, 94, 106, 106, 107, 107, 120, 150, 177, 186, 186, 186, 186, 195], "frequencies_at_zone_boundary_cm-1": {"q = (0, 1/2, 1)": [8, 31, 31, 46, 50, 56, 58, 77, 80, 106, 106, 113, 115, 120, 123, 127, 136, 167, 182, 183, 191, 193, 193, 196], "q = (1/2, 0, 1/2)": [11, 32, 40, 41, 48, 58, 58, 75, 76, 106, 107, 113, 113, 119, 122, 127, 143, 165, 181, 184, 190, 194, 194, 195], "q = (0, 0, 3/2)": [21, 21, 27, 27, 33, 44, 44, 50, 68, 84, 84, 90, 106, 106, 107, 107, 136, 148, 185, 185, 187, 187, 192, 196]}, "dispersion_cm-1": {"(ζ, 0, 0)": {"ζ = 0": [0, 0, 0, 35, 35, 43, 43, 60, 61, 85, 85, 94, 106, 106, 107, 107, 120, 150, 177, 186, 186, 186, 186, 195], "ζ = 3/8*": [24, 28, 31, 48, 49, 58, 60, 75, 78, 101, 102, 106, 107, 118, 126, 128, 134, 168, 177, 182, 192, 194, 198, 201], "ζ = 3/4": [30, 30, 34, 44, 47, 54, 63, 74, 79, 86, 91, 94, 106, 114, 121, 126, 133, 160, 174, 182, 190, 191, 201, 205], "ζ = 9/8*": [25, 26, 33, 36, 48, 48, 55, 62, 65, 81, 84, 88, 106, 109, 112, 128, 133, 144, 178, 187, 187, 188, 195, 199], "ζ = 3/2": [8, 31, 31, 46, 50, 56, 58, 77, 80, 106, 106, 113, 115, 120, 123, 127, 136, 167, 182, 183, 191, 193, 193, 196]}, "(ζ, ζ, 0)": {"ζ = 0": [0, 0, 0, 35, 35, 43, 43, 60, 61, 85, 85, 94, 106, 106, 107, 107, 120, 150, 177, 186, 186, 186, 186, 195], "ζ = 1/6*": [26, 35, 40, 44, 57, 59, 66, 70, 78, 89, 90, 96, 107, 118, 119, 131, 136, 161, 172, 180, 193, 193, 201, 205], "ζ = 1/4": [9, 32, 48, 53, 57, 61, 64, 74, 77, 102, 105, 105, 109, 119, 127, 128, 150, 165, 176, 176, 188, 189, 204, 205], "ζ = 1/3": [-19, 46, 51, 52, 56, 59, 60, 77, 77, 106, 107, 108, 118, 119, 124, 126, 161, 161, 178, 179, 183, 183, 206, 208], "ζ = 1/2": [8, 31, 31, 46, 50, 56, 58, 77, 80, 106, 106, 113, 115, 120, 123, 127, 136, 167, 182, 183, 191, 193, 193, 196]}, "(0, 0, ζ)": {"ζ = 0": [0, 0, 0, 35, 35, 43, 43, 60, 61, 85, 85, 94, 106, 106, 107, 107, 120, 150, 177, 186, 186, 186, 186, 195], "ζ = 3/8*": [6, 6, 11, 34, 34, 43, 43, 59, 62, 85, 85, 93, 106, 106, 107, 107, 123, 150, 179, 186, 186, 186, 186, 196], "ζ = 3/4*": [12, 12, 22, 32, 32, 43, 43, 56, 65, 85, 85, 91, 106, 106, 107, 107, 128, 149, 183, 185, 185, 187, 187, 197], "ζ = 9/8*": [18, 18, 29, 29, 30, 44, 44, 52, 67, 84, 84, 90, 106, 106, 107, 107, 133, 148, 185, 185, 187, 187, 189, 197], "ζ = 3/2": [21, 21, 27, 27, 33, 44, 44, 50, 68, 84, 84, 90, 106, 106, 107, 107, 136, 148, 185, 185, 187, 187, 192, 196]}}, "density_of_states": {"bin_width_cm-1": 20, "percent_of_modes": [1, 9, 15, 12, 6, 16, 10, 2, 9, 13, 6], "percent_imaginary": 0.7}, "mean_frequency_cm-1": null, "zero_point_energy_meV_per_atom": null, "vibrational_entropy_J_per_K_mol_atoms": null, "isochoric_heat_capacity_J_per_K_mol_atoms": null}, "ground_state": {"method": "r²SCAN+rVV10", "program": "our DFT code", "energy_above_hull_meV_per_atom": 0, "magnetic_order": "none"}, "notes_on_the_results": {"notes": ["The force constants are from frozen waves at 8 distinct wavevectors, on a superlattice that is at least 17 Å across. The softest waves were calculated again with more k-points. One more wave was calculated, where the interpolation was imaginary. One further wave was calculated apart, and the interpolation doesn't use it.", "It isn't settled whether any mode is imaginary. The lowest calculated mode is 19i cm⁻¹ at q = (1/3, 1/3, 0). That mode's stiffness is within the calculation's noise of zero. It has 90% of its kinetic energy on Cd. Cd moves furthest.", "The sums over the modes don't count as values, since they need every mode to be real, which is in doubt. With every imaginary mode, which is 0.7% of all, taken as a real one of the same size, the sums over the zone give a mean frequency of 111 cm⁻¹, a zero-point energy of 20.7 meV per atom, and at 298 K an entropy of 45.3 and a heat capacity of 24.2 J/(K·mol of atoms).", "It's calculated as a metal, without LO–TO splitting, so if the real crystal has a gap, the top of each band of modes may be too low.", "The dispersion's lines are in the reciprocal axes of the conventional cell, and run from Γ up to the wave that doubles the primitive cell. A point with * is interpolated, which is least sure for the lowest branches, and can make a real mode imaginary. Here the interpolation may well make the lowest modes too soft.", "The remaining notes are on the crystal's structure and ground state.", "Learned potentials relaxed some other structures of this formula and put them higher, and DFT didn't calculate them, so one may still be lower.", "The ground state's bands, in r²SCAN+rVV10, touch or overlap only slightly, and that functional can close a real gap."]}, "run_times": {"this_property": ["Our DFT code, r²SCAN+rVV10 single point, 115 runs: from 16 s (8 atoms, 800 k-points) to 12 min (40 atoms, 108 k-points) on 16 vCPUs, summing to 9.1 h.", "Our DFT code, r²SCAN+rVV10 single point (8 atoms, 540 k-points): 63 s on 4 vCPUs (Intel Xeon).", "phonopy, phonon spectrum and thermal properties from given force constants (8 atoms): 1 s on 4 vCPUs (AMD EPYC).", "phonopy, phonon density of states from given force constants (8 atoms): 2 s on 4 vCPUs (AMD EPYC).", "phonopy, phonon dispersion from given force constants (8 atoms): 2 s on 4 vCPUs (AMD EPYC).", "Together these used 146 vCPU-hours."]}}